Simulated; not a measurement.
{"formula": "NbFe4Al", "space_group": "F-43m", "property": "magnetic moments under pressure", "method": {"name": "r²SCAN, from cells of slightly less and more volume with the shape and atoms relaxed, at 0 K", "program": "dft", "known_error": "In our tests of r²SCAN on three strongly magnetic metals, the net moment's fall with pressure was within 12% of the measured one in two of them, but three times too small in YFe₂, and in 29 crystals whose d ln m/d ln V was 1 or more, another meta-GGA found no magnetic order in half, and typically differed by a factor of two in the rest."}, "notes": ["The remaining notes are on the crystal's structure and ground state.", "r²SCAN puts the magnetic metals Cr, Fe and Co too low in energy beside many of their compounds, so one that has been made can seem unstable, most of all where that element is among its competing phases.", "r²SCAN can give a metal moments that are too large, or that the real one lacks, and can choose the wrong order."], "structure": {"cell": {"a": 6.792}, "sites": [["Nb", "4a", 0, 0, 0], ["Fe", "16e", 0.6244, 0.6244, 0.6244], ["Al", "4c", 0.25, 0.25, 0.25]], "relaxed_in": "r²SCAN", "starting_structure": "a calculated one from the Alexandria database"}, "values": {"log_moment_slope_with_log_volume": 1.56, "hydrostatic_bulk_modulus_GPa": 152}, "ground_state": {"method": "r²SCAN", "program": "dft", "energy_above_hull_meV_per_atom": 35, "magnetic_order": "ferrimagnetic"}, "notes_on_the_results": {"notes": ["With 2% less and more volume (steps of 0.02 in ln V), and the shape and atoms relaxed, in the same magnetic order, the pressure changes by +3.07 and −3.02 GPa, which is a bulk modulus of 152 GPa.", "The integral of the spin density's size, which is 1.91 μB per atom, changes by −3.40% when squeezed and by +2.83% when stretched, so d ln m/d ln V is 1.56. The net moment changes by −0.170 and +0.113 μB per formula unit."]}, "run_times": {"this_property": ["r²SCAN relaxation in a fixed cell, 3 runs (6 atoms, 10×10×10 k-mesh, spin-polarised): from 10 s (3 steps) to 14 s (1 step) on 16 vCPUs (Intel Xeon), summing to 34 s."]}}